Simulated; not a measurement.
{"formula": "CaPtSi", "space_group": "Pnma", "property": "surface energy and work function", "of": {"face": "(1 0 0)", "termination": "Ca, with Si at 1.20 Å beneath it as cut"}, "method": {"name": "r²SCAN on a slab", "program": "dft", "known_error": "In our r²SCAN tests, work functions were 0.2 eV too low on average and up to 0.7 (37 faces of 16 crystals), and five elements' mean surface energies within 21% of measurement; compounds' are untested."}, "notes": ["The surface stress is rough: in our test on one face of a metal, it went from 0.8 to 1.9 N/m with the mesh and the thickness.", "The cut parts a slightly buckled plane of atoms, and a face that ends in the whole plane can have very different values.", "The cut breaks 19.2 Ca–Pt (3.20 to 3.26 Å), 19.2 Ca–Si (3.02 to 3.07 Å), 6.4 Ca–Ca (3.47 Å) and 6.4 Pt–Si (2.60 Å) bonds per nm², for the two new faces together.", "The slab is bare and stoichiometric. A learned potential (PET-OMat) chose its cut and starting positions, from which r²SCAN relaxed it. A reconstruction may have been missed, and no other thickness was tried.", "The values leave out spin–orbit coupling.", "The remaining notes are on the crystal's structure and ground state.", "A real form can lie above another if it is made at high pressure or temperature. DFT can also misrank two forms, as r²SCAN puts rutile above anatase, and hcp Co above bcc."], "structure": {"cell": {"a": 7.144, "b": 4.355, "c": 7.184}, "sites": [["Ca", "4c", 0.0061, 0.25, 0.1882], ["Pt", "4c", 0.3099, 0.25, 0.9027], ["Si", "4c", 0.1738, 0.25, 0.5821]], "relaxed_in": "r²SCAN", "starting_structure": "a calculated one from the Materials Project", "slab": {"atoms": 24, "thickness_A": 14.3, "surface_cell": {"a": 4.35, "b": 7.18, "gamma": 90.0}}}, "values": {"surface_energy_J_per_m2": 1.17, "work_function_eV": 2.34, "tensile_surface_stress_averaged_over_directions_N_per_m": 2.1, "outer_atoms_move_out_from_slab_middle_A": {"Ca": -0.16}}, "ground_state": {"method": "r²SCAN", "program": "dft", "energy_above_hull_meV_per_atom": 61, "magnetic_order": "none"}, "notes_on_the_results": {"notes": ["Another cut of this face gives 1.2 J/m².", "The remaining notes are on the crystal's structure and ground state.", "The crystal lies 61 meV per atom above another structure of this formula, one from the Materials Project in space group P2_13."]}, "run_times": {"this_property": ["The learned potential PET-OMat, first guess at the structure, which DFT may not use (12 atoms): 8 s on 4 vCPUs (Intel Xeon).", "The learned potential PET-OMat, screening and relaxations of candidate slabs, 3 runs (at most 112 atoms): from 45 s (1 face) to 3.6 min (14 faces) on 16 vCPUs (Intel Xeon), summing to 5.1 min.", "r²SCAN relaxation in a fixed cell, 5 runs (cell with vacuum): from 29 s (24 atoms, 54 k-points, 6 steps) to 61 s (48 atoms, 27 k-points, 5 steps) on 16 vCPUs, summing to 3.7 min.", "r²SCAN single point, 9 runs: from 11 s (12 atoms, 1,040 k-points) to 61 s (24 atoms, 104 k-points, cell with vacuum) on 16 vCPUs, summing to 5.7 min.", "Together these used 3.9 vCPU-hours.", "These runs were for 5 cuts of its faces together."]}}